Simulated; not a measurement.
{"formula": "V4CoIr3", "space_group": "I4/mmm", "property": "magnetic moments under pressure", "method": {"name": "r²SCAN, from cells of slightly less and more volume with the shape and atoms relaxed, at 0 K", "program": "dft", "known_error": "In our tests of r²SCAN on three strongly magnetic metals, the net moment's fall with pressure was within 12% of the measured one in two of them, but three times too small in YFe₂, and in 29 crystals whose d ln m/d ln V was 1 or more, another meta-GGA found no magnetic order in half, and typically differed by a factor of two in the rest."}, "notes": ["The values leave out spin–orbit coupling.", "The remaining notes are on the crystal's structure and ground state.", "r²SCAN puts the magnetic metals Cr, Fe and Co too low in energy beside many of their compounds, so one that has been made can seem unstable, most of all where that element is among its competing phases.", "r²SCAN can give a metal moments that are too large, or that the real one lacks, and can choose the wrong order."], "caution": "The crystal's structure or ground state is in some doubt; see the notes after the results.", "structure": {"cell": {"a": 3.861, "c": 14.275}, "sites": [["V", "8g", 0, 0.5, 0.1222], ["Co", "2a", 0, 0, 0], ["Ir", "2b", 0, 0, 0.5], ["Ir", "4e", 0, 0, 0.248]], "relaxed_in": "r²SCAN", "starting_structure": "a calculated one from the Alexandria database"}, "values": {"log_moment_slope_with_log_volume": 4.31, "hydrostatic_bulk_modulus_GPa": 247}, "ground_state": {"method": "r²SCAN", "program": "dft", "energy_above_hull_meV_per_atom": 84, "magnetic_order": "antiferromagnetic"}, "notes_on_the_results": {"notes": ["With 2% less and more volume (steps of 0.02 in ln V), and the shape and atoms relaxed, in the same magnetic order, the pressure changes by +5.16 and −4.70 GPa, which is a bulk modulus of 247 GPa. Each 1% of volume changes a by 0.39% and c by 0.23%.", "The integral of the spin density's size, which is 0.56 μB per atom, changes by −8.77% when squeezed and by +8.46% when stretched, so d ln m/d ln V is 4.31.", "The remaining notes are on the crystal's structure and ground state.", "In its magnetic order, a distortion strains the crystal by up to 0.5% and shifts atoms by up to 0.03 Å, which is averaged out in the structure that is given."]}, "run_times": {"this_property": ["r²SCAN relaxation in a fixed cell, 9 runs (16 atoms, 480 k-points, spin-polarised): from 74 s (2 steps) to 3.9 min (4 steps) on 16 vCPUs, summing to 23 min."]}}